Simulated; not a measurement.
{"formula": "AgHg2GaTe4", "space_group": "I-42m", "property": "band gap under pressure", "method": {"name": "r²SCAN+rVV10, from cells of slightly less and more volume with the shape and atoms relaxed, at 0 K", "program": "dft", "known_error": "In our tests of r²SCAN on nine mostly stiff crystals without moments, the gap's dE/d ln V was on average 1.0 eV from the measured one and its dE/dP 7 meV per GPa, though a soft crystal's error per GPa can be many times that."}, "notes": ["The remaining notes are on the crystal's structure and ground state.", "r²SCAN+rVV10 puts Cu's and Ag's filled d levels too high, so such a compound's gap is typically 0.6 to 1.1 eV too narrow, and can close.", "With spin–orbit coupling a gap in r²SCAN+rVV10 is usually too narrow, so it needn't be nearer the real one than the gap without."], "caution": "Some of these results are doubtful; see the notes after them.", "structure": {"cell": {"a": 6.421, "c": 12.569}, "sites": [["Ag", "2a", 0, 0, 0], ["Hg", "4d", 0, 0.5, 0.25], ["Ga", "2b", 0, 0, 0.5], ["Te", "8i", 0.2406, 0.2406, 0.383]], "relaxed_in": "r²SCAN+rVV10", "starting_structure": "a calculated one, made by putting other elements into a structure from the Materials Project or the Crystallography Open Database and relaxing it with the learned potential PET-OMat"}, "values": {"gap_slope_with_pressure_meV_per_GPa": 66.3, "gap_slope_with_log_volume_eV": -3.06, "least_direct_gap_slope_with_log_volume_eV": -3.06, "hydrostatic_bulk_modulus_GPa": 46.1}, "ground_state": {"method": "r²SCAN+rVV10", "program": "dft", "energy_above_hull_meV_per_atom": 3, "band_gap_eV": 0.17, "band_gap_with_spin_orbit_eV": 0.0, "magnetic_order": "none"}, "notes_on_the_results": {"notes": ["With 1% less and more volume (steps of 0.01 in ln V), and the shape and atoms relaxed, the pressure changes by +0.47 and −0.45 GPa, which is a bulk modulus of 46.1 GPa. Each 1% of volume changes a by 0.33% and c by 0.35%.", "The r²SCAN+rVV10 gap changes by +31 meV when squeezed and by −30 meV when stretched, so dE/d ln V is −3.06 eV and dE/dP is 66.3 meV per GPa.", "The gap stays direct, so the least direct gap has nearly the same slope.", "Spin–orbit coupling closes the gap in r²SCAN+rVV10, so these values, which leave it out, may be far off."]}, "run_times": {"this_property": ["r²SCAN+rVV10 relaxation in a fixed cell, 5 runs (8 atoms, 147 k-points): from 6 s (1 step) to 14 s (3 steps) on 16 vCPUs (AMD EPYC), summing to 47 s.", "r²SCAN+rVV10 single point with band energies, 3 runs (8 atoms, 5×5×5 k-mesh, bands at 61 k-points): 12 to 13 s each on 16 vCPUs (AMD EPYC), summing to 38 s.", "Together these used 23 vCPU-minutes."]}}